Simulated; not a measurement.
{"formula": "BiCuF6", "space_group": "R-3", "property": "band gap", "method": {"name": "HSE06, without phonons or spin–orbit coupling, but for the values that name the coupling", "program": "dft", "known_error": "In our tests on 44 magnetic insulators of 3d metals, HSE06 missed the measured gap, mostly an edge of absorption, by 0.7 eV on average, and was usually too wide."}, "notes": ["Whether the gap is direct is judged in the zone of the magnetic cell, which is twice as large as the crystal's primitive cell and folds its bands.", "That is with the moments along c, and is only an estimate, since a magnet's band edges may be other states in the two methods.", "The remaining notes are on the crystal's structure and ground state.", "r²SCAN can choose the wrong magnetic order, or give one to a crystal that really has none."], "caution": "The crystal's structure or ground state is in some doubt; see the notes after the results.", "values": {"band_gap_eV": 2.18, "gap_type": "indirect, but nearly direct", "least_direct_gap_eV": 2.2, "band_gap_with_spin_orbit_eV": 2.14}, "structure": {"cell": {"a": 5.244, "c": 14.45}, "sites": [["Bi", "3a", 0, 0, 0], ["Cu", "3b", 0, 0, 0.5], ["F", "18f", 0.0365, 0.3773, 0.2432]], "relaxed_in": "r²SCAN", "starting_structure": "a calculated one, made by putting other elements into a structure from the Materials Project or the Crystallography Open Database and relaxing it with the learned potential PET-OMat"}, "ground_state": {"method": "r²SCAN", "program": "dft", "energy_above_hull_meV_per_atom": 31, "band_gap_eV": 0.96, "band_gap_with_spin_orbit_eV": 0.92, "magnetic_order": "antiferromagnetic"}, "notes_on_the_results": {"notes": ["The gap with spin–orbit coupling is HSE06's, less the 0.04 eV that the coupling takes from the gap in r²SCAN on this structure.", "The remaining notes are on the crystal's structure and ground state.", "In its magnetic order, a distortion strains the crystal by up to 0.3%, which is averaged out in the structure that is given."]}, "run_times": {"this_property": ["HSE06 single point with band energies (16 atoms, 32 k-points, bands at 2 k-points, spin-polarised): 43 s on 16 vCPUs (AMD EPYC)."]}}